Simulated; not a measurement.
{"subject": "Diffusion of one Ir adatom at a B step (with a triangular microfacet), with Ti in every second site of its edge, of Ir(111)", "series": ["Ir adatoms at a B step (with a triangular microfacet) of Ir(111), with a solute in its edge, in which the solute changes"], "substrate": "The cell has Ir₉₄Ti₂ and one adatom, in 10.84 × 12.72 Å at 90°, and is 24.9 Å high. It was cut from the fcc crystal (a = 3.834 Å in r²SCAN+rVV10), with close-packed rows along x, and its lowest 48 atoms are held. The slab is the vicinal (3 3 2) face, whose straight steps have no kinks and lie only five or six rows apart. The added element's arrangement is a chosen model, and wasn't compared with others, such as mixed, clustered or misfitted ones. The clean slab was relaxed in each semilocal method, also from one random shake, which found nothing lower by over 0.02 eV. No other reconstruction was tried, whatever the real face does.", "method": {"r²SCAN+rVV10": "Plane-wave PAW in the DFT code, with a cutoff of 570 eV (the middle of a smooth one), 3 × 3 k-points centred on Γ, Gaussian smearing of 0.15 eV extrapolated to zero, and a dipole correction. Spin is collinear, with a free moment. Each site and saddle is converged to 0.03 eV/Å on DFT's own forces, and each saddle's DFT curvature along its path is negative or nearly zero, unless a doubt says otherwise. Forces had an SCF tolerance of 1e-6 eV an atom, which is looser than the default. Each energy had the default, and the program's search for lower electronic states.", "PBEsol": "Converged in the same way at its own lattice constant (-0.1%), with a cutoff of 420 eV. Its points began at r²SCAN+rVV10's, and it had no search of its own for other sites or paths.", "RPBE": "Converged in the same way at its own lattice constant (+1.4%), with a cutoff of 420 eV. Its points began at r²SCAN+rVV10's, and it had no search of its own for other sites or paths.", "search": "The learned potential PET-MAD-S v1.6.0, corrected to this case's 48 r²SCAN+rVV10 points, proposed the structures. From 23 unlike places it found 12 sites and traced 14 paths between sites, and 6 exchanges with one surface atom, of which DFT followed the lowest if it came within about 0.6 eV of the hops. Every energy here is DFT's, but which sites a saddle joins, and the stability of each point in other directions, rest on that corrected potential.", "left_out": "The energies have no zero-point or thermal part, and no spin–orbit coupling. The cell is neutral, and the surface has no defects but those named."}, "known_errors": ["Against 5 measured barriers along steps, r²SCAN+rVV10's median error is 35% (0.27 eV), and against 10 measured Ehrlich–Schwoebel barriers it is 0.15 eV (120% of their mean size), with 0.68 eV the worst. PBEsol's are 39% and 136%, and RPBE's 30% and 98%. Always guessing the median measured value would err by 18% and 0.05 eV (44%), so both miss our marks. It was noticed afterwards that one measured descent probably counts from a trap at the step's brink. Counted so, r²SCAN+rVV10's median error falls to 0.10 eV (85%), which still misses. Real steps have kinks, at which descent can be easier. On flat faces, mostly of metals, r²SCAN+rVV10's barriers have a median error of 26% against 87 measurements, which misses our mark of 20%.", "Against 26 measured adsorption energies of metal atoms, nearly all on metals, r²SCAN+rVV10's median error is 26% (0.53 eV; always guessing the measured median gives 15%), and it binds too strongly in 21. That misses our mark of 10%.", "A harder search from other starts, begun on another potential, was made for 7 random cases of this sort (1 slower one had not ended, and may do worse). It changed none of 27 barriers by over 0.03 eV, and 1 more had a value in only one of the searches. Rearranged structures are only met by chance, and it met one over 0.1 eV below the usual search's lowest in none of those cases.", "In 4 random cases at steps, one more layer with a finer k-mesh and more vacuum changed barriers by a mean of 0.02 eV (4% of their mean size) and at most 0.05 eV, and adsorption energies by a mean of 0.01 eV (1% or less of their mean size) and at most 0.01 eV. It changed one case's Ehrlich–Schwoebel barriers by more, from +0.09 to -0.06 eV by a hop, and from -0.07 to -0.16 by exchange. Wider terraces weren't tried. "], "meanings": "An adsorption energy is from the clean slab and the free atom, and is negative where the atom binds. The terrace's hop runs along the step, between the first and second rows behind the edge's own. A barrier for descending counts from the lowest site at the brink, or from the terrace's if the brink has none. An Ehrlich–Schwoebel barrier is the descent's saddle less that of the terrace's hop. In an exchange the adatom takes the place of an atom of the edge, and pushes it out to the step's foot. Exchange on the terrace and along the foot isn't covered, though on some (100) faces it is the terrace's easier move.", "doubts": ["Some of these results are doubtful; see the notes after them."], "energies_eV": {"barrier for hopping on the terrace": {"r²SCAN+rVV10": 0.384, "PBEsol": 0.415, "RPBE": 0.402}, "barrier for hopping along the step's foot": {"r²SCAN+rVV10": 0.883, "PBEsol": 0.853, "RPBE": 0.794}, "barrier for descending by a hop": {"r²SCAN+rVV10": 0.635, "PBEsol": 0.681, "RPBE": 0.577}, "Ehrlich–Schwoebel barrier, by a hop": {"r²SCAN+rVV10": -0.226, "PBEsol": -0.245, "RPBE": -0.353}, "barrier for descending by exchange": {"r²SCAN+rVV10": 0.197, "PBEsol": 0.174, "RPBE": 0.232}, "Ehrlich–Schwoebel barrier, by exchange": {"r²SCAN+rVV10": -0.665, "PBEsol": -0.752, "RPBE": -0.698}, "energy at the step's foot, from the terrace": {"r²SCAN+rVV10": -1.14, "PBEsol": -1.187}, "adsorption energy at the step's foot": {"r²SCAN+rVV10": -6.684, "PBEsol": -7.439, "RPBE": -5.781}, "adsorption energy in the rearranged structure": {"r²SCAN+rVV10": -7.142}}, "agreement_between_methods": ["The barrier for hopping along the step's foot spans 0.089 eV among these 3 methods, or 11% of their mean size.", "The adsorption energy at the step's foot spans 1.658 eV among these 3 methods, or 25% of their mean size.", "Of descent by a hop and descent by exchange, descent by exchange is lower in r²SCAN+rVV10, PBEsol and RPBE.", "They agree on the sign of each energy that more than one of them gives."], "rates_per_second": {"about": "At 25, 100, 250 and 400 °C, for crossing one copy of that saddle from the site that its barrier counts from, by transition-state theory with no tunnelling or recrossing. Every method takes r²SCAN+rVV10's prefactors, which treat the adatom alone, on a held slab, as a quantum harmonic oscillator. The prefactors haven't been checked against measurements, and an error of 0.1 eV in a barrier changes a rate 49-fold at 25 °C and 5.6-fold at 400 °C.", "hopping on the terrace": {"prefactor": "2.6e12, 2.6e12, 2.6e12, 2.6e12 (from vibrations of 2.9, 2.9 and 4.9 THz at the site, and 3.1 and 5.0 THz across the saddle)", "r²SCAN+rVV10": "8.4e5, 1.7e7, 5.2e8, 3.5e9", "PBEsol": "2.5e5, 6.5e6, 2.6e8, 2.0e9", "RPBE": "4.2e5, 9.7e6, 3.5e8, 2.5e9", "fastest_over_slowest": "3.3, 2.6, 2, 1.7"}, "hopping along the step's foot": {"prefactor": "1.2e12, 1.2e12, 1.2e12, 1.2e12 (from vibrations of 1.4, 2.8 and 4.7 THz at the site, and 3.9 and 4.1 THz across the saddle)", "r²SCAN+rVV10": "1.4e-3, 1.4e0, 3.6e3, 2.9e5", "PBEsol": "4.5e-3, 3.5e0, 7.1e3, 4.8e5", "RPBE": "4.4e-2, 2.2e1, 2.6e4, 1.3e6", "fastest_over_slowest": "32, 16, 7.2, 4.6"}, "descending by a hop": {"prefactor": "2.0e12, 2.0e12, 2.0e12, 2.0e12 (from vibrations of 2.2, 2.7 and 5.2 THz at the site, and 2.8 and 5.4 THz across the saddle)", "r²SCAN+rVV10": "3.8e1, 5.4e3, 1.6e6, 3.6e7", "PBEsol": "6.3e0, 1.3e3, 5.6e5, 1.6e7", "RPBE": "3.6e2, 3.3e4, 5.6e6, 9.8e7", "fastest_over_slowest": "57, 25, 10, 6"}, "descending by exchange": {"prefactor": "2.6e12, 2.6e12, 2.6e12, 2.6e12 (assumed to be that for hopping on the terrace, so these rates may be tenfold off or more)", "note": "The barrier is under 3 kT from 400 °C in PBEsol. The motion is then no longer by separate hops, and the rate is only a scale.", "r²SCAN+rVV10": "1.2e9, 5.7e9, 3.3e10, 8.7e10", "PBEsol": "3.0e9, 1.2e10, 5.5e10, 1.3e11", "RPBE": "3.1e8, 1.9e9, 1.5e10, 4.8e10", "fastest_over_slowest": "9.6, 6.1, 3.6, 2.7"}}, "sites_and_saddles_in_r²SCAN+rVV10": {"terrace site": {"nearest_neighbours_A": "1 Ir at 2.43, 2 Ir at 2.45", "distance_beyond_the_edge's_row_A": -2.99, "height_over_the_edge's_row_A": 1.9, "most_displaced_atom_of_the_slab": "Ir, by 0.19 Å", "adatom's_Bader_charge_e": -0.11, "adatom's_Hirshfeld_moment_muB": 0.88, "cell's_moment_muB": 1.88, "change_in_the_work_function_eV": -0.31, "atoms_around_the_adatom_A": "Ir 0.00 0.00 0.00; Ir 0.00 -1.39 -1.99; Ir 1.47 1.14 -1.59; Ir -1.47 1.14 -1.59; Ir 0.00 3.33 -1.32; Ir 2.74 -1.23 -2.09; Ir -2.74 -1.23 -2.09"}, "saddle on the terrace": {"energy_over_the_terrace_site_eV": 0.384, "nearest_neighbours_A": "2 Ir at 2.40", "distance_beyond_the_edge's_row_A": -3.4, "height_over_the_edge's_row_A": 1.96, "most_displaced_atom_of_the_slab": "Ir, by 0.19 Å", "adatom's_Bader_charge_e": -0.08, "adatom's_Hirshfeld_moment_muB": 1.22, "cell's_moment_muB": 2.45, "change_in_the_work_function_eV": -0.33, "adatom's_rough_share_of_the_motion_along_the_path": 0.93, "atoms_around_the_adatom_A": "Ir 0.00 0.00 0.00; Ir 0.78 -0.90 -2.08; Ir -0.71 1.63 -1.61; Ir -2.02 -0.85 -2.02; Ir 2.04 1.45 -1.62; Ti 0.69 3.77 -1.30; Ir -3.38 1.48 -1.69; Ir -0.67 -3.14 -2.50; Ir 3.44 -0.86 -2.09; Ir -0.66 0.34 -4.09"}, "site at the brink": {"energy_over_the_terrace_site_eV": -0.477, "nearest_neighbours_A": "1 Ti at 2.30, 1 Ir at 2.46, 1 Ir at 2.54", "distance_beyond_the_edge's_row_A": -0.49, "height_over_the_edge's_row_A": 1.9, "most_displaced_atom_of_the_slab": "Ti, by 0.19 Å", "adatom's_Bader_charge_e": -0.47, "adatom's_Hirshfeld_moment_muB": 0.0, "change_in_the_work_function_eV": -0.19, "atoms_around_the_adatom_A": "Ir 0.00 0.00 0.00; Ti -1.34 0.91 -1.63; Ir 1.54 0.80 -1.74; Ir 0.18 -1.48 -2.06; Ir -2.59 -1.42 -2.13; Ir 2.87 -1.43 -2.14"}, "saddle of the descent by a hop": {"energy_over_the_terrace_site_eV": 0.158, "nearest_neighbours_A": "1 Ti at 2.27, 1 Ir at 2.35", "distance_beyond_the_edge's_row_A": 1.39, "height_over_the_edge's_row_A": 1.39, "most_displaced_atom_of_the_slab": "Ti, by 0.19 Å", "adatom's_Bader_charge_e": -0.51, "adatom's_Hirshfeld_moment_muB": 0.0, "change_in_the_work_function_eV": 0.02, "adatom's_rough_share_of_the_motion_along_the_path": 0.98, "atoms_around_the_adatom_A": "Ir 0.00 0.00 0.00; Ti -1.45 -1.00 -1.44; Ir 1.38 -1.08 -1.57; Ir 0.01 0.19 -3.50; Ir 0.03 -3.36 -1.96; Ir -1.36 2.49 -3.16; Ir 1.35 2.50 -3.16"}, "saddle of the descent by exchange": {"energy_over_the_terrace_site_eV": -0.281, "nearest_neighbours_A": "1 Ti at 2.24, 1 Ir at 2.46", "distance_beyond_the_edge's_row_A": -0.82, "height_over_the_edge's_row_A": 1.75, "most_displaced_atom_of_the_slab": "Ti, by 0.38 Å", "adatom's_Bader_charge_e": -0.46, "adatom's_Hirshfeld_moment_muB": 0.0, "change_in_the_work_function_eV": -0.17, "adatom's_rough_share_of_the_motion_along_the_path": 0.87, "atoms_around_the_adatom_A": "Ir 0.00 0.00 0.00; Ti -0.72 1.50 -1.50; Ir 0.89 -1.23 -1.94; Ir 2.04 1.06 -1.51; Ir -1.92 -1.10 -1.85; Ir -3.33 1.15 -1.59; Ir -0.58 0.11 -3.84; Ir -0.57 -3.40 -2.33; Ir 3.53 -1.14 -1.92"}, "site at the step's foot": {"energy_over_the_terrace_site_eV": -1.14, "nearest_neighbours_A": "1 Ir at 2.52, 1 Ti at 2.53, 1 Ir at 2.54, 1 Ir at 2.69, 1 Ir at 2.74", "distance_beyond_the_edge's_row_A": 2.27, "height_over_the_edge's_row_A": 0.03, "most_displaced_atom_of_the_slab": "Ti, by 0.19 Å", "adatom's_Bader_charge_e": -0.38, "adatom's_Hirshfeld_moment_muB": 0.06, "cell's_moment_muB": 1.05, "change_in_the_work_function_eV": 0.03, "atoms_around_the_adatom_A": "Ir 0.00 0.00 0.00; Ir 1.24 -2.16 -0.40; Ti -1.49 -2.02 -0.35; Ir -0.09 -0.93 -2.37; Ir 1.27 1.38 -1.94; Ir -1.45 1.36 -1.89; Ir 2.65 -0.92 -2.29; Ir -2.83 -0.92 -2.28; Ir -0.08 3.69 -1.55"}, "saddle along the step's foot": {"energy_over_the_terrace_site_eV": -0.257, "nearest_neighbours_A": "1 Ti at 2.23", "distance_beyond_the_edge's_row_A": 1.96, "height_over_the_edge's_row_A": -0.04, "most_displaced_atom_of_the_slab": "Ti, by 0.48 Å", "adatom's_Bader_charge_e": -0.43, "adatom's_Hirshfeld_moment_muB": 0.0, "change_in_the_work_function_eV": -0.01, "adatom's_rough_share_of_the_motion_along_the_path": 0.83, "atoms_around_the_adatom_A": "Ir 0.00 0.00 0.00; Ti 0.00 -2.23 0.07; Ir 0.00 1.74 -1.87; Ir 1.38 -0.61 -2.19; Ir -1.38 -0.61 -2.19; Ir -2.65 -1.92 -0.27; Ir 2.65 -1.92 -0.27; Ir 2.72 1.71 -1.85; Ir -2.72 1.71 -1.85; Ir 0.00 -2.95 -2.57"}, "rearranged structure": {"energy_over_the_terrace_site_eV": -1.598, "nearest_neighbours_A": "2 Ir at 2.64, 1 Ti at 2.65, 1 Ir at 2.65, 1 Ir at 2.66, 1 Ir at 2.67, 1 Ir at 2.68, 1 Ir at 2.73", "distance_beyond_the_edge's_row_A": 0.07, "height_over_the_edge's_row_A": 0.02, "most_displaced_atom_of_the_slab": "Ti, by 2.68 Å, with its neighbours 1 Ir at 2.43, 1 Ir at 2.57, 1 Ir at 2.58, 1 Ir at 2.65, 1 Ir at 2.67 Å", "adatom's_Bader_charge_e": -0.34, "adatom's_Hirshfeld_moment_muB": 0.0, "change_in_the_work_function_eV": -0.14, "atoms_around_the_adatom_A": "Ir 0.00 0.00 0.00; Ir 0.00 -1.11 -2.39; Ir -2.64 -0.07 -0.03; Ti 1.34 2.27 0.28; Ir 2.65 -0.04 -0.01; Ir -1.38 1.27 -1.89; Ir 1.36 1.25 -1.93; Ir 1.36 -2.28 -0.37; Ir -1.38 -2.33 -0.38; Ir -2.72 -1.11 -2.37; Ir 2.72 -1.11 -2.38; Ir -0.01 3.54 -1.50"}}, "clean_surface": {"work_function_eV": {"r²SCAN+rVV10": 5.04, "PBEsol": 5.03, "RPBE": 4.78}}, "free_atom": {"moment_muB": {"r²SCAN+rVV10": 3.0, "PBEsol": 3.0, "RPBE": 3.0}}, "notes_on_the_results": {"doubts": ["The search met a structure in which the atom has gone beneath the surface, or displaced or reacted with its atoms, and which is 0.46 eV lower in r²SCAN+rVV10. So any barriers are those of a metastable adatom. In r²SCAN+rVV10 that structure is the exchange's end."]}, "run_times": ["r²SCAN+rVV10 relaxation of a bulk metal in the DFT code (1 atoms): 12 s on 8 vCPUs (AMD EPYC).", "r²SCAN+rVV10 relaxation of a clean slab (96 atoms): 4,434 s on 16 vCPUs (Intel Xeon).", "search for sites and paths on the learned potential PET-MAD-S v1.6.0 (97 atoms): 675 s on 8 vCPUs (AMD EPYC).", "r²SCAN+rVV10 single points that steer the search in the DFT code, 8 runs (97 atoms): 593 to 1,756 s each on 16 vCPUs (AMD EPYC, Intel Xeon).", "search for sites and paths on the learned potential PET-MAD-S v1.6.0, corrected to the DFT points so far, 6 runs (97 atoms): 371 to 808 s each on 8 vCPUs (AMD EPYC, Intel Xeon).", "r²SCAN+rVV10 points that settle a minimum, and its search for lower states, in the DFT code, 3 runs (97 atoms): 2,141 to 5,336 s each on 16 vCPUs (AMD EPYC, Intel Xeon).", "r²SCAN+rVV10 points that settle a saddle, and its search for lower states, in the DFT code, 6 runs (97 atoms): 107 to 228 s each on one H100.", "r²SCAN+rVV10 points that settle a minimum, and its search for lower states, in the DFT code, 3 runs (97 atoms): 81 to 141 s each on one H100.", "r²SCAN+rVV10 single point of a clean slab, with the search for lower states, in the DFT code (96 atoms): 2,764 s on 16 vCPUs (AMD EPYC).", "r²SCAN+rVV10 states of a free atom in the DFT code (1 atoms): 242 s on 8 vCPUs (AMD EPYC).", "r²SCAN+rVV10 single points for the adatom's vibrations in the DFT code, 3 runs (97 atoms): 813 to 3,523 s each on 16 vCPUs (Intel Xeon).", "r²SCAN+rVV10 single points for the adatom's vibrations in the DFT code, 3 runs (97 atoms): 34 to 84 s each on one H100.", "PBEsol relaxation of a bulk metal in the DFT code (1 atoms): 8 s on 8 vCPUs (AMD EPYC).", "PBEsol relaxation of a clean slab, 2 runs (96 atoms): 218 to 842 s each on 16 vCPUs (Intel Xeon).", "PBEsol single point of a clean slab, with the search for lower states, in the DFT code (96 atoms): 1,006 s on 16 vCPUs (Intel Xeon).", "PBEsol states of a free atom in the DFT code (1 atoms): 30 s on 8 vCPUs (AMD EPYC).", "PBEsol points that settle a minimum, and its search for lower states, in the DFT code, 3 runs (97 atoms): 962 to 1,721 s each on 16 vCPUs (Intel Xeon).", "PBEsol points that settle a saddle, and its search for lower states, in the DFT code, 6 runs (97 atoms): 47 to 83 s each on one H100.", "RPBE relaxation of a bulk metal in the DFT code (1 atoms): 9 s on 8 vCPUs (AMD EPYC).", "RPBE relaxation of a clean slab, 2 runs (96 atoms): 615 to 1,183 s each on 16 vCPUs (AMD EPYC 9755, Intel Xeon).", "RPBE single point of a clean slab, with the search for lower states, in the DFT code (96 atoms): 917 s on 16 vCPUs (Intel Xeon).", "RPBE states of a free atom in the DFT code (1 atoms): 49 s on 8 vCPUs (AMD EPYC).", "RPBE points that settle a minimum, and its search for lower states, in the DFT code, 3 runs (97 atoms): 479 to 2,422 s each on 16 vCPUs (AMD EPYC, AMD EPYC 9755, Intel Xeon).", "RPBE points that settle a saddle, and its search for lower states, in the DFT code, 6 runs (97 atoms): 47 to 75 s each on one H100."]}